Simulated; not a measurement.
{"material": "amorphous SiO₂/largely crystalline HfO₂ with an oxide layer of 75% Li and 25% Pr", "family": "dipole layers between amorphous silica and largely crystalline hafnia", "design": {"dopant": "Pr", "codopant": "Li", "share": 75}, "added_cations_1e14_per_cm2": {"Li": 5.44, "Pr": 1.81}, "method": "Learned potentials made this structure. NEP89 quenched the two films, and PET-MAD relaxed them, and then, with every mass set to 25 u, melted the middle of the stack at 5000 K, held it at 3200 K for 4.5 ps, cooled it to 1400 K in 9 ps and then to 100 K, and relaxed it. r²SCAN in our DFT code at 500 eV (PAW, Γ point, dipole correction) then relaxed it for up to 12 steps, towards 0.12 eV/Å. Atoms tagged 0 stayed where the potentials put them, and those tagged 2 moved as one body. The undoped stacks' and crystalline oxides' values were calculated beforehand in our DFT code, with the same PAW files. A threshold shift is the vacuum step of a blank, which is the same stack with a layer of HfO₂, less this stack's. The learned potential is poor for open 4f shells, so it melted La in place of Pr, and only the DFT relaxation tells the two apart. There Pr is trivalent, with its 4f electrons held in the core, so their levels are left out of the gap.", "check_against_measurements": "This method missed its check: for six elements, differences between mean shifts were 0.32 V off, where 0.25 was allowed and predicting no change gives 0.44. That supports a large change's direction, and not its size. The other quantities are unchecked. No measured shift was compared for Li. No measured shift was compared for Pr.", "limits": "There is no silicon channel, gate metal or fixed charge, and the layer was put at the interface by hand. The potentials have no explicit long-range electrostatics. PET-MAD's energies favour large dipoles more than r²SCAN's do, so it probably exaggerates differences between layers. The slab's free faces can set its gap. The melt's height is fixed by an assumed volume for each oxide, which the added thickness mostly repeats.", "note": "This is one small glass. Its step scatters from glass to glass by 0.6 to 1.2 V, depending on the layer, so only the mean of many is a prediction. A state's shares are as our DFT code divides it among the atoms, and another division would give other shares.", "caution": "Some of these results are doubtful; see the notes after them.", "zero_of_the_shifts": "The blank only adds HfO₂ to HfO₂, which should shift nothing, yet its vacuum step lies 0.26 ± 0.05 V from that of the stack with no layer, for an unknown cause. So the zero of these shifts is unsure by about that much, and those from the blank were mostly more negative than the measured ones.", "threshold_shift_of_all_cells_V": {"mean": -0.906, "standard_error": 0.068, "cells": 128, "mean_from_the_stack_with_no_layer": -0.641}, "r2SCAN": {"vacuum_step_hafnia_less_silica_eV": -0.566, "slab_gap_eV": 3.92, "highest_filled_state_shares": {"O": 0.96, "Si": 0.0, "Hf": 0.04, "Li": 0.0, "Pr": 0.0}, "lowest_empty_state_shares": {"O": 0.39, "Si": 0.0, "Hf": 0.61, "Li": 0.0, "Pr": 0.0}, "threshold_shift_V": -1.124, "largest_force_left_eV_per_angstrom": 0.11, "dopants": {"Li": {"effective_coordination_number": 2.96, "oxygen_bond_angstrom": 1.95, "share_of_its_oxygens_on_Si": 0.88, "share_of_its_oxygens_on_Hf": 0.29}, "Pr": {"effective_coordination_number": 5.53, "oxygen_bond_angstrom": 2.456, "share_of_its_oxygens_on_Si": 0.83, "share_of_its_oxygens_on_Hf": 0.42}}, "Si_O_Si_bridges": 39, "oxygens_on_one_Si": 18, "O_O_bonds": 0}, "structure_from_the_learned_potentials": {"cell_angstrom": [10.5, 10.5, 28.0], "elements": "O O O O O O O O O Si O O Si Si O Si Si Si O O O O O O O Si O O O O O Si O O O O O O O O O O Si Si Si O Si O O O Si O O O Si Si O O Si Si Si O Si O Si Si O O Si O Si Si O Hf O O O O O O O Hf Hf O O O Hf Hf O Hf O O O Hf Hf O Hf O O O Hf O O O O O O Hf O O O O Hf O O Hf O Hf Hf O O O O Hf O Hf O O O O O Hf O Hf Hf O Hf Hf O Hf O Hf O O Li O O Li Pr Li Li O O Li O Li Pr O", "tags": "10010001001010111010110111011000110111100011001000000010111011111011000022212112122111212112221111111212121121222111112212211211122222122122212211111111111111", "positions_angstrom": [[2.258, 2.632, 10.071], [7.977, 2.748, 6.8], [0.426, 9.484, 7.382], [9.261, 3.421, 17.579], [2.584, 2.646, 5.672], [4.185, 0.449, 6.133], [9.515, 9.741, 5.195], [1.604, 5.392, 9.83], [2.039, 4.202, 7.698], [7.746, 1.691, 7.995], [0.257, 9.799, 12.029], [6.371, 1.012, 7.538], [3.24, 1.873, 9.025], [0.568, 9.525, 5.755], [6.784, 2.111, 11.917], [5.095, 4.421, 9.27], [1.609, 3.948, 10.77], [9.56, 9.828, 8.17], [6.498, 0.005, 10.15], [1.297, 8.131, 5.258], [8.462, 6.203, 10.068], [4.466, 2.974, 8.744], [8.597, 4.931, 5.558], [8.298, 8.582, 11.561], [7.569, 2.297, 9.474], [3.457, 4.119, 14.775], [0.085, 3.268, 6.17], [6.982, 6.521, 12.357], [4.961, 4.539, 10.893], [8.351, 9.051, 7.414], [9.152, 0.88, 8.0], [5.559, 10.349, 6.791], [7.032, 2.848, 14.32], [9.766, 6.482, 12.161], [2.138, 6.81, 7.434], [3.976, 0.573, 9.646], [9.83, 9.318, 9.653], [7.82, 0.39, 13.66], [0.114, 3.731, 11.212], [9.245, 4.48, 8.142], [2.243, 1.184, 7.824], [7.773, 6.522, 7.509], [8.325, 6.911, 11.606], [7.451, 6.932, 15.241], [9.147, 3.828, 6.634], [1.614, 5.299, 5.375], [6.633, 1.483, 13.456], [8.038, 7.598, 5.172], [1.598, 0.23, 5.422], [6.657, 4.666, 8.769], [1.607, 3.85, 6.18], [4.051, 5.562, 8.692], [10.165, 6.702, 6.538], [6.602, 9.758, 5.651], [7.326, 1.264, 10.688], [1.216, 6.734, 6.099], [2.376, 5.313, 14.75], [4.017, 6.7, 12.296], [5.076, 9.861, 9.587], [2.69, 1.112, 6.255], [4.031, 5.117, 12.134], [2.532, 4.467, 11.989], [9.417, 9.689, 11.165], [4.8, 8.687, 10.608], [1.475, 9.616, 13.092], [8.066, 5.465, 8.69], [5.27, 0.657, 13.525], [8.818, 0.714, 11.126], [8.619, 6.443, 6.136], [5.19, 9.317, 8.023], [2.451, 5.576, 8.446], [8.099, 9.102, 5.802], [5.543, 3.808, 21.01], [4.074, 7.309, 22.398], [2.778, 2.062, 22.773], [4.214, 4.428, 16.198], [5.22, 9.058, 22.823], [1.492, 5.498, 19.14], [10.321, 3.66, 14.617], [8.073, 3.81, 20.82], [1.106, 7.195, 16.701], [6.66, 5.558, 21.301], [1.409, 2.062, 21.298], [6.922, 4.136, 16.849], [9.319, 1.597, 15.524], [1.135, 8.288, 13.993], [1.41, 9.06, 21.295], [7.666, 3.881, 18.681], [10.471, 2.058, 22.824], [3.546, 8.817, 18.171], [8.646, 0.467, 17.915], [2.779, 9.063, 22.77], [2.777, 5.565, 22.771], [4.073, 0.309, 22.4], [0.929, 2.104, 15.476], [4.627, 10.348, 18.426], [1.157, 9.167, 15.837], [6.805, 8.954, 19.172], [5.933, 6.32, 15.011], [4.54, 4.348, 13.512], [8.271, 10.294, 15.538], [2.823, 7.31, 20.813], [1.426, 3.434, 16.896], [5.218, 5.558, 22.823], [0.931, 0.51, 16.91], [8.028, 5.562, 22.777], [6.701, 2.207, 19.115], [6.559, 0.293, 18.348], [0.293, 3.811, 21.011], [7.287, 7.096, 16.881], [0.294, 7.311, 21.01], [10.472, 9.06, 22.823], [9.324, 7.31, 22.403], [9.59, 8.601, 18.839], [0.669, 1.977, 19.228], [0.511, 3.816, 18.514], [1.322, 0.276, 14.287], [5.532, 5.706, 16.927], [4.072, 3.808, 22.401], [8.073, 0.31, 20.818], [4.222, 6.96, 17.716], [8.03, 2.062, 22.778], [8.075, 7.309, 20.819], [8.492, 3.479, 15.524], [9.434, 5.857, 18.626], [6.661, 2.061, 21.303], [1.584, 9.008, 18.99], [6.554, 0.089, 16.417], [2.768, 2.638, 14.636], [2.823, 0.311, 20.814], [5.545, 0.311, 21.011], [9.326, 0.309, 22.402], [0.295, 0.31, 21.007], [1.408, 5.562, 21.297], [7.985, 7.385, 18.742], [5.22, 2.059, 22.828], [6.661, 9.06, 21.3], [10.397, 0.146, 18.601], [5.547, 7.309, 21.01], [9.323, 3.81, 22.404], [8.029, 9.063, 22.776], [0.538, 7.177, 18.574], [2.821, 3.811, 20.816], [10.47, 5.561, 22.825], [3.501, 0.968, 13.726], [6.672, 5.632, 19.056], [7.57, 8.373, 14.56], [10.194, 5.477, 10.615], [0.334, 5.977, 14.137], [9.694, 2.345, 11.868], [2.633, 5.918, 16.572], [2.94, 9.57, 12.513], [9.703, 9.059, 16.109], [3.186, 8.097, 11.286], [8.497, 5.683, 14.977], [6.374, 5.0, 13.546], [5.56, 8.544, 12.857], [3.071, 9.174, 16.367]]}, "structure_after_r2SCAN": {"cell_angstrom": [10.5, 10.5, 28.0], "elements": "O O O O O O O O O Si O O Si Si O Si Si Si O O O O O O O Si O O O O O Si O O O O O O O O O O Si Si Si O Si O O O Si O O O Si Si O O Si Si Si O Si O Si Si O O Si O Si Si O Hf O O O O O O O Hf Hf O O O Hf Hf O Hf O O O Hf Hf O Hf O O O Hf O O O O O O Hf O O O O Hf O O Hf O Hf Hf O O O O Hf O Hf O O O O O Hf O Hf Hf O Hf Hf O Hf O Hf O O Li O O Li Pr Li Li O O Li O Li Pr O", "tags": "10010001001010111010110111011000110111100011001000000010111011111011000022212112122111212112221111111212121121222111112212211211122222122122212211111111111111", "positions_angstrom": [[2.302, 2.591, 10.058], [7.977, 2.748, 6.8], [0.426, 9.484, 7.382], [9.304, 2.886, 17.712], [2.584, 2.646, 5.672], [4.185, 0.449, 6.133], [9.515, 9.741, 5.195], [1.612, 5.362, 9.832], [2.039, 4.202, 7.698], [7.746, 1.691, 7.995], [0.256, 9.527, 12.079], [6.371, 1.012, 7.538], [3.28, 1.838, 9.014], [0.568, 9.525, 5.755], [6.8, 1.842, 11.996], [5.09, 4.395, 9.252], [1.621, 3.895, 10.738], [9.56, 9.828, 8.17], [6.577, -0.1, 10.079], [1.297, 8.131, 5.258], [8.488, 6.143, 10.087], [4.47, 2.96, 8.677], [8.597, 4.931, 5.558], [8.314, 8.416, 11.589], [7.585, 2.23, 9.518], [3.438, 3.755, 14.752], [0.085, 3.268, 6.17], [6.98, 6.326, 12.382], [4.942, 4.419, 10.875], [8.351, 9.051, 7.414], [9.152, 0.88, 8.0], [5.559, 10.349, 6.791], [7.069, 2.445, 14.416], [9.74, 6.258, 12.264], [2.138, 6.81, 7.434], [4.032, 0.553, 9.651], [9.811, 9.256, 9.64], [7.84, -0.004, 13.717], [0.124, 3.637, 11.151], [9.245, 4.48, 8.142], [2.243, 1.184, 7.824], [7.773, 6.522, 7.509], [8.335, 6.746, 11.671], [7.423, 6.519, 15.357], [9.147, 3.828, 6.634], [1.614, 5.299, 5.375], [6.684, 1.121, 13.503], [8.038, 7.598, 5.172], [1.598, 0.23, 5.422], [6.657, 4.666, 8.769], [1.607, 3.85, 6.18], [4.051, 5.562, 8.692], [10.165, 6.702, 6.538], [6.602, 9.758, 5.651], [7.377, 1.138, 10.698], [1.216, 6.734, 6.099], [2.358, 4.941, 14.778], [4.074, 6.522, 12.357], [5.109, 9.805, 9.603], [2.69, 1.112, 6.255], [4.04, 4.941, 12.161], [2.51, 4.389, 11.984], [9.425, 9.529, 11.186], [4.841, 8.636, 10.634], [1.476, 9.274, 13.141], [8.066, 5.465, 8.69], [5.313, 0.294, 13.525], [8.866, 0.577, 11.159], [8.619, 6.443, 6.136], [5.19, 9.317, 8.023], [2.451, 5.576, 8.446], [8.099, 9.102, 5.802], [5.586, 3.223, 21.138], [4.117, 6.724, 22.526], [2.821, 1.477, 22.901], [4.226, 3.982, 16.175], [5.263, 8.473, 22.951], [1.513, 4.943, 19.264], [10.361, 3.292, 14.765], [8.116, 3.225, 20.948], [1.066, 6.695, 16.743], [6.703, 4.973, 21.429], [1.452, 1.476, 21.426], [6.957, 3.612, 16.973], [9.349, 1.178, 15.605], [1.19, 7.903, 13.995], [1.454, 8.475, 21.423], [7.695, 3.317, 18.8], [10.514, 1.473, 22.952], [3.58, 8.275, 18.285], [8.708, -0.094, 17.992], [2.822, 8.478, 22.898], [2.82, 4.98, 22.9], [4.116, -0.277, 22.528], [0.952, 1.679, 15.55], [4.678, 9.79, 18.53], [1.18, 8.719, 15.892], [6.853, 8.394, 19.295], [5.947, 5.838, 15.114], [4.515, 4.054, 13.481], [8.299, 9.861, 15.608], [2.866, 6.725, 20.941], [1.493, 2.876, 17.041], [5.261, 4.973, 22.951], [0.94, 0.004, 16.995], [8.071, 4.976, 22.905], [6.754, 1.628, 19.239], [6.61, -0.269, 18.454], [0.336, 3.226, 21.139], [7.281, 6.611, 17.003], [0.337, 6.726, 21.138], [10.515, 8.475, 22.951], [9.367, 6.725, 22.531], [9.627, 8.03, 18.894], [0.723, 1.402, 19.348], [0.559, 3.247, 18.646], [1.32, -0.129, 14.382], [5.555, 5.175, 17.008], [4.115, 3.223, 22.529], [8.117, -0.275, 20.946], [4.249, 6.426, 17.81], [8.073, 1.477, 22.906], [8.118, 6.724, 20.947], [8.527, 3.041, 15.639], [9.467, 5.307, 18.714], [6.704, 1.475, 21.431], [1.623, 8.438, 19.096], [6.595, -0.368, 16.512], [2.743, 2.275, 14.594], [2.866, -0.274, 20.942], [5.588, -0.275, 21.139], [9.369, -0.276, 22.53], [0.338, -0.275, 21.135], [1.452, 4.977, 21.425], [8.014, 6.816, 18.87], [5.263, 1.474, 22.956], [6.704, 8.475, 21.428], [10.453, -0.41, 18.702], [5.59, 6.724, 21.138], [9.366, 3.224, 22.532], [8.072, 8.478, 22.904], [0.572, 6.613, 18.644], [2.864, 3.225, 20.944], [10.514, 4.975, 22.953], [3.526, 0.633, 13.68], [6.717, 5.066, 19.198], [7.484, 7.973, 14.685], [10.197, 5.394, 10.647], [0.272, 5.646, 14.263], [9.866, 2.157, 11.819], [2.689, 5.525, 16.567], [2.937, 9.315, 12.543], [9.72, 8.563, 16.072], [3.273, 7.903, 11.284], [8.504, 5.296, 15.066], [6.397, 4.668, 13.58], [5.59, 8.31, 12.914], [3.069, 8.63, 16.492]]}, "notes_on_the_results": {"known_limit": "Where our DFT code holds a lanthanide's 4f shell in the core, it uses pslibrary's PAW files with an added f projector. That projector was set by agreement with VASP, so a repeat in VASP isn't wholly independent. "}, "run_times": ["melt and quench of 2 cells with the learned potential PET-MAD, 64 runs (158 atoms): 2,025 to 6,160 s each on 4 vCPUs (AMD EPYC, Intel Xeon).", "r²SCAN relaxation in our DFT code, 128 runs (158 atoms): 114 to 981 s each on 16 vCPUs (AMD EPYC, Intel Xeon).", "HSE06 single point in our DFT code, 4 runs (158 atoms): 711 to 928 s each on 16 vCPUs (Intel Xeon)."]}